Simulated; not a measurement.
{"formula": "TaNb4Si3", "space_group": "I4/mcm", "property": "relaxed structure and formation energy", "method": {"name": "r²SCAN", "program": "dft", "known_error": "On alloys and other crystals with few anions or none in our tests, it missed measured formation enthalpies by 0.05 eV per atom and volumes by 1.5% on average. Its competing phases and elements may have used any of our builds. Put on one zero, their energies agreed within 0.13 meV per atom in nine of ten, but about one magnetic run in fifty ended in another state."}, "notes": ["A learned potential took the relaxation's first steps, and DFT finished it. No distortion of lower symmetry was looked for, except any that an order of spins or orbitals brings, so the crystal may be unstable against one.", "The values with spin–orbit coupling rest on a further run, with no atom moved. All the others leave it out.", "The hull is built from a list of measured and predicted phases of these elements, in the same method. Most of those were relaxed by a learned potential and then loosely by DFT, which in a few left the potential's cell as it was.", "In our tests the cohesive energies of 22 transition metals missed by 0.4 eV per atom on average, and a compound carries its elements' errors in proportion.", "The states at the Fermi level are averaged over about 0.1 eV.", "A label such as Si1 counts that element's sites, in the structure's order.", "The formation energy is relative to bcc Ta, bcc Nb and diamond Si."], "values": {"formation_energy_eV_per_atom": -0.682, "energy_above_hull_meV_per_atom": 53, "cohesive_energy_eV_per_atom": 6.64, "band_gap_eV": 0.0, "states_at_fermi_level_per_eV_per_atom": 0.43, "unenhanced_sommerfeld_coefficient_mJ_per_K2_per_mol_of_atoms": 1.02, "density_g_per_cm3": 8.27, "volume_Å3_per_atom": 15.98, "magnetic_order": "none", "formation_energy_with_spin_orbit_eV_per_atom": -0.685, "band_gap_with_spin_orbit_eV": 0.0, "states_at_fermi_level_with_spin_orbit_per_eV_per_atom": 0.43, "dimensions_of_bonding": 3, "is_polar": false, "nearest_neighbours_Å": {"Si–Si": 2.55, "Ta–Ta": 2.55, "Nb–Si": 2.65, "Ta–Si": 2.65}, "neighbours": {"Ta": "2 Ta at 2.55 Å, 4 Si at 2.65 Å and 8 Nb at 3.18 Å", "Nb": "6 Si (2 at 2.65, 2 at 2.67 and 2 at 2.94 Å), 7 Nb at 2.89 to 3.29 Å and 2 Ta at 3.18 Å", "Si1": "2 Si at 2.55 Å and 8 Nb at 2.65 Å", "Si2": "2 Ta at 2.65 Å and 8 Nb (4 at 2.67 and 4 at 2.94 Å)"}, "lowest_mixture_of_other_formulas": [{"formula": "Nb5Si3", "space_group": "I4/mcm", "share_of_atoms": 0.8, "formation_energy_eV_per_atom": -0.738, "structure_is_from": "the Materials Project"}, {"formula": "Ta5Si3", "space_group": "I4/mcm", "share_of_atoms": 0.2, "formation_energy_eV_per_atom": -0.669, "structure_is_from": "the Materials Project"}], "energy_above_that_mixture_meV_per_atom": 42}, "structure": {"cell": {"a": 10.019, "c": 5.095}, "sites": [["Ta", "4b", 0, 0.5, 0.25], ["Nb", "16k", 0.076, 0.2197, 0], ["Si", "4a", 0, 0, 0.25], ["Si", "8h", 0.1639, 0.6639, 0]], "relaxed_in": "r²SCAN", "before_relaxation": {"source": "a calculated one from the Alexandria database", "space_group": "I4/mcm", "cell": {"a": 10.052, "c": 5.124}, "sites": [["Ta", "4b", 0, 0.5, 0.25], ["Nb", "16k", 0.0757, 0.2199, 0], ["Si", "4a", 0, 0, 0.25], ["Si", "8h", 0.1643, 0.6643, 0]]}}, "notes_on_the_results": {"notes": ["The crystal lies 53 meV per atom above another structure of this formula, one from our own calculations in space group I4/mcm too but with its atoms arranged differently. That structure has a formation energy of −0.736 eV per atom and 16.1 Å³ per atom, and is listed with 16 atoms in its primitive cell. On its own mesh of k-points, that structure's gap is zero in r²SCAN.", "The relaxed crystal is itself among the listed phases, one from Alexandria.", "No lower state came from starting with parallel spins."]}, "run_times": {"relaxation_and_ground_state": ["The learned potential PET-MAD, first guess at the structure, which DFT may not use (16 atoms): 14 s on 4 vCPUs (AMD EPYC).", "r²SCAN single point, 5 runs (16 atoms): from 12 s (45 k-points, spin-polarised) to 25 s (160 k-points, spin-polarised, light settings) on 4 vCPUs (AMD EPYC), summing to 96 s.", "r²SCAN relaxation (16 atoms, 160 k-points, 5 steps): 10 s on 16 vCPUs (AMD EPYC).", "r²SCAN single point with band energies (16 atoms, 160 k-points, bands at 129 k-points): 10 s on 16 vCPUs (AMD EPYC).", "r²SCAN single point with density of states (16 atoms, 81 k-points, 648-point k-mesh for the density of states): 10 s on 16 vCPUs (AMD EPYC).", "r²SCAN+SOC single point with density of states (16 atoms, 81 k-points, 648-point k-mesh for the density of states): 26 s on 16 vCPUs (AMD EPYC).", "Together these used 22 vCPU-minutes."]}}